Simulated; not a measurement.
{"formula": "Cu2ZnSiS4", "space_group": "I-42m", "property": "point defect", "of": {"defect": "Al on Zn's site"}, "method": {"name": "DD-RSH-CAM supercell at one k-point, with the atoms held where r²SCAN left them after a search in PBEsol, and corrected for its size", "program": "VASP 6.6.1, with our DFT code for the band gap and the permittivities, and pydefect 0.10.1 for the correction", "known_error": "Seventeen donors' levels were 0.19 eV from measured ones on average, but the six deeper than 0.1 eV were 0.4 off and the worst 1.7."}, "notes": ["Charges from +1 to −1 were calculated, in a supercell of 48 atoms whose images lie 9.8 Å apart. There, at one mean-value k-point, away from Γ, VASP relaxed twelve defect structures with PBEsol, and then, with r²SCAN, the best at each charge that the defect held. A relaxation stops, often at its first step in the second functional, once it is predicted to gain under 4 meV more in the first or 8 meV in the second, and that gain is counted. One that runs out of steps may have up to 50 meV left. The size correction (after Kumagai and Oba) uses a static permittivity of 8.4 to 9.4 by axis.", "Only the nearest neighbours are listed, so longer bonds may be left out.", "The remaining notes are on the crystal's structure and ground state.", "r²SCAN puts Cu's and Ag's filled d levels too high, so such a compound's gap is typically 0.6 to 1.1 eV too narrow, and can close."], "caution": "Some of these results are doubtful; see the notes after them.", "structure": {"cell": {"a": 5.225, "c": 10.486}, "sites": [["Cu", "4d", 0, 0.5, 0.25], ["Zn", "2a", 0, 0, 0], ["Si", "2b", 0, 0, 0.5], ["S", "8i", 0.2333, 0.2333, 0.3772]], "relaxed_in": "r²SCAN", "starting_structure": "a calculated one from the Alexandria database"}, "values": {"host_band_gap_eV": 3.18, "stable_charges": [1, 0, -1], "transition_levels": [{"charges": "+1/0", "above_valence_band_eV": 2.75, "below_conduction_band_eV": 0.42}, {"charges": "0/-1", "above_valence_band_eV": 3.15, "below_conduction_band_eV": 0.03}]}, "ground_state": {"method": "r²SCAN", "program": "our DFT code", "energy_above_hull_meV_per_atom": 0, "magnetic_order": "none"}, "notes_on_the_results": {"notes": ["VASP then ran DD-RSH-CAM on three of the defect's structures and on the perfect cell, with the atoms held. Those are the states that were stable in r²SCAN or might become so, and the hybrid hasn't tested any other charge. The valence-band top is the perfect cell's highest level, moved by r²SCAN's step from its k-point to the true top, and the gap of 3.2 eV is DD-RSH-CAM's by our DFT code. DD-RSH-CAM's share of exact exchange falls from 100% at short range to 15% at long range, which is the inverse of the crystal's electronic permittivity, and is half way between at 0.4 Å. In our tests DD-RSH-CAM gives Cu₂O its measured gap, but makes those of CuCl, CuBr and CuI 0.5 to 0.8 eV too wide.", "As the Fermi level rises through the gap, the defect's charge goes from +1 to 0, then −1. (+1/0) lies 2.75 eV above the valence-band top and 0.42 eV below the conduction-band bottom. (0/−1) lies 3.15 eV above the valence-band top and 0.03 eV below the conduction-band bottom.", "Counting from the valence-band top, the study from r²SCAN's energies, in HSE06's gap of 2.5 eV, has (+1/0) at 2.29 eV; (0/−1) at 2.42 eV. That puts (+1/0) 0.26 eV and (0/−1) 0.12 eV below HSE06's conduction-band bottom.", "At a charge of +1, it has 4 S at 2.30 Å, where Zn had 4 S at 2.35 Å. At a charge of 0, with one unpaired electron and 58% of the atoms' spin on one Al and two Si, it has 4 S at 2.25 to 2.34 Å, where Zn had 4 S at 2.35 Å. At a charge of −1, it has 3 S at 2.27 to 2.37 Å and 1 Si at 2.42 Å, where Zn had 4 S at 2.35 Å (of which 1 S is now 2.88 Å away), and lies 0.8 Å off the site.", "The level (0/−1) lies so near the conduction-band bottom that the charge −1 may not be stable.", "Another form of this crystal is 4 meV per atom lower, so this one may be unstable to a distortion that this supercell can't hold."]}, "run_times": {"this_property": ["Our DFT code, r²SCAN DFPT permittivity and Born charges with their ground state (8 atoms, 5×5×5 k-mesh, further k-points of its own for the field's response): 40 s on 4 vCPUs (AMD EPYC).", "Our DFT code, RPA@r²SCAN dielectric matrix at one q-point with its ground state (8 atoms, 9 k-points, 1,285 empty bands, 150 eV screening cutoff): 37 s on 16 vCPUs (AMD EPYC).", "Our DFT code, DD-RSH-CAM single point (8 atoms, 75 k-points): 26 s on 16 vCPUs (AMD EPYC).", "Our DFT code, DD-RSH-CAM's screened stand-in single point with band energies (8 atoms, 75 k-points, bands at 3 k-points): 53 s on 16 vCPUs (AMD EPYC).", "Our DFT code, r²SCAN single point (8 atoms, 75 k-points): 6 s on 4 vCPUs (AMD EPYC).", "Our DFT code, HSE06 single point with band energies (8 atoms, 75 k-points, bands at 3 k-points): 46 s on 16 vCPUs (AMD EPYC).", "Our DFT code, r²SCAN single point with band energies (8 atoms, 147 k-points, bands at 4 k-points): 6 s on 4 vCPUs (AMD EPYC).", "Our DFT code, r²SCAN DFPT Γ-point phonons, permittivity and Born charges with their ground state (8 atoms, 5×5×5 k-mesh, further k-points of its own for the field's response): 24 s on 16 vCPUs (AMD EPYC).", "pydefect, finite-size charge corrections, 19 runs: 2 to 3 s each on 4 vCPUs, summing to 39 s.", "Its runs, timed or not, include those on the perfect crystal, and the semilocal search for the defect's structures."]}}